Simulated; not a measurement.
{"formula": "CuNi2Co3S8", "space_group": "R3m", "property": "magnetic ground state among collinear orders", "method": {"name": "r²SCAN", "program": "dft", "known_error": "On metals of V to Ni other than oxides and halides in our tests, it told rightly whether a magnet has a net moment or is an antiferromagnet in 82 of 96, made strong magnets' net moments 14% too large on average, and gave moments to 13 of 22 that have no magnetic order. Its competing phases and elements may have used any of our builds. Put on one zero, their energies agreed within 0.13 meV per atom in nine of ten, but about one magnetic run in fifty ended in another state."}, "notes": ["The moments are spins alone, and a site's is that within a sphere whose radius is about 0.4 of its atom's shortest bond.", "A label such as Ni1 counts that element's sites, in the structure's order.", "Plain r²SCAN's moments in the antiferromagnetic metals that we tested were about right where the measured ones are large, but 1 to 2 μB too high where those are about 2 μB or less. Plain r²SCAN also gives moments, small or large, to many metals that have no magnetic order.", "Without a U, r²SCAN can turn an insulating sulfide or selenide with moments into a metal, as r²SCAN did GaV₄S₈ in our tests, though most such metals had no gap in HSE06 either."], "caution": "Some of these results are doubtful; see the notes after them.", "structure": {"cell": {"a": 6.622, "c": 16.33}, "sites": [["Cu", "3a", 0, 0, 0], ["Ni", "3a", 0, 0, 0.2512], ["Ni", "3a", 0, 0, 0.6256], ["Co", "9b", 0.1669, 0.8331, 0.4591], ["S", "3a", 0, 0, 0.3856], ["S", "3a", 0, 0, 0.8638], ["S", "9b", 0.1515, 0.8485, 0.7143], ["S", "9b", 0.178, 0.822, 0.205]], "relaxed_in": "r²SCAN", "starting_structure": "a calculated one from the Alexandria database"}, "values": {"magnetic_order": "antiferromagnetic", "kind_of_order_is_decided_in_this_method": false, "net_moment_μB_per_formula_unit": 0.0, "site_moments_μB": {"Ni1": [0.36, -0.36], "Ni2": [0.09, -0.09]}, "list_of_orders": [{"order": "the ground state's order (spins opposed in none of the Ni1–Ni1 pairs at 6.62 Å and all at 6.65 Å)", "energy_meV_per_magnetic_atom": -1.7}, {"order": "spins opposed in 2/3 of the Ni1–Ni1 pairs at 6.62 Å and 1/3 at 6.65 Å", "energy_meV_per_magnetic_atom": -1.7}, {"order": "no moments", "energy_meV_per_magnetic_atom": 0}]}, "ground_state": {"method": "r²SCAN", "program": "dft", "energy_above_hull_meV_per_atom": 4}, "notes_on_the_results": {"notes": ["By their coarse meshes of k-points, the list's energies can be several meV off.", "The magnetic order is undecided, since the lowest states are too close to rank with confidence. The values are for one of them. Spins are parallel out to 6.62 Å, and opposed in all of the Ni1–Ni1 pairs at 6.65 Å and in all at 9.39 Å. The spins form alternating (001) layers, 5.4 Å apart. DFT often gives a metal weak moments that the real one lacks, so this one's may not be real.", "This is the lowest state found from 14 collinear starts. The list's distances and energies, per magnetic atom, are from rougher runs with fewer k-points, on the structure relaxed from parallel spins. With the full k-points, and relaxed only where that promised a gain, this state lies 1.7 meV per magnetic atom below the state without moments. Relaxing this order promised next to no gain, so its structure is the one to which the parallel start relaxed. The atoms that count as magnetic here are half of the Ni."]}}